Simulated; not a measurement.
{"formula": "HoRh3C", "space_group": "Pm-3m", "property": "Seebeck coefficient against doping and temperature", "of": {"carriers": "holes"}, "method": {"name": "Boltzmann equation at a constant relaxation time, on HSE06's bands without spin–orbit coupling, as our own script fitted them to its levels and r²SCAN's", "program": "Our DFT code and BoltzTraP2 26.3.1", "known_error": "In our tests on five undoped semimetals at 300 K, it had the wrong sign in two, and missed the measured coefficients by 8 to 79 μV/K, while it gave another, Fe₂VAl, a false gap of about 1 eV. In later tests with our DFT code on ScAs and WSi₂, whose bands overlap by over 1 eV, it had the right signs, and missed their small coefficients by up to 7 μV/K. Our only test on a doped crystal whose bands overlap by over 0.1 eV in r²SCAN was Cu₃SbSe₄, which is really a semiconductor, and there it missed measured coefficients by up to 370 μV/K. Those tests were with spin–orbit coupling. The valence and conduction bands come so close near the Fermi level that the interpolation may not follow them, which our checks wouldn't show. That can put the mean conductivities about 10% off, the first set's mean coefficients about 10% or 10 μV/K, whichever is more, and the other values perhaps further."}, "notes": ["Each mass is that of one parabolic band with as many holes and the same conductivity or Seebeck coefficient. Those are of the holes alone, and count the undoped crystal's own among them.", "While one sign of carrier conducts, the coefficient depends on how the relaxation time changes with energy, and not on its length. The second set of values has scattering in proportion to the density of states, which in doped crystals missed measurements by more, nearly always falling short, and sometimes had the wrong sign. Among undoped semimetals it had the measured sign in CoSi, NbP, NbAs, TaAs and ScAs, but on r²SCAN's bands not in Fe₂VAl.", "Doping only moves the Fermi level in the static crystal's bands, which is crude at 10²¹ per cm³. Phonon drag and polarons are left out, and whether the crystal can be so doped or so heated isn't calculated.", "The remaining notes are on the crystal's structure and ground state.", "Ho is calculated as trivalent, with its 4f electrons held in the core, so their moment and levels are left out. Its PAW file is pslibrary's, regenerated with an added f projector that was set by agreement with VASP."], "caution": "Some of these results are doubtful; see the notes after them.", "structure": {"cell": {"a": 4.136}, "sites": [["Ho", "1a", 0, 0, 0], ["Rh", "3c", 0, 0.5, 0.5], ["C", "1b", 0.5, 0.5, 0.5]], "relaxed_in": "r²SCAN", "starting_structure": "a calculated one from the Materials Project"}, "values": {"net_doping_per_cm3": [1e+18, 1e+19, 1e+20, 1e+21], "seebeck_coefficient_microvolt_per_K": {"300 K": [-4, -4, -2, null], "600 K": [5, 5, 11, 95], "900 K": [37, 38, 47, 117]}, "seebeck_coefficient_with_scattering_by_density_of_states_microvolt_per_K": {"300 K": [11, 12, 14, 0], "600 K": [32, 33, 37, 19], "900 K": [42, 42, 44, 28]}, "conductivity_over_relaxation_time_1e18_per_ohm_m_s": {"300 K": [85, 85, 84, 150], "600 K": [90, 90, 90, 150], "900 K": [100, 100, 110, 170]}, "undoped_seebeck_coefficient_microvolt_per_K": {"300 K": -5, "600 K": 4, "900 K": 37}, "undoped_seebeck_coefficient_with_scattering_by_density_of_states_microvolt_per_K": {"300 K": 11, "600 K": 32, "900 K": 42}, "undoped_conductivity_over_relaxation_time_1e18_per_ohm_m_s": {"300 K": 85, "600 K": 90, "900 K": 100}, "undoped_carriers_of_each_sign_per_cm3": {"300 K": 6.2e+20, "600 K": 6.3e+20, "900 K": 7e+20}, "fermi_level_below_the_valence_band_top_eV": {"300 K": [1.17, 1.17, 1.19, 1.4], "600 K": [1.17, 1.18, 1.19, 1.36], "900 K": [1.18, 1.18, 1.19, 1.33]}, "conductivity_mass_in_electron_masses": {"300 K": [0.29, 0.29, 0.29, 0.19], "600 K": [0.28, 0.28, 0.28, 0.21], "900 K": [0.26, 0.26, 0.26, 0.22]}, "seebeck_mass_in_electron_masses": {"300 K": [0.35, 0.35, 0.39, null], "600 K": [0.54, 0.55, 0.62, 2.0], "900 K": [0.9, 0.91, 1.0, 2.0]}, "highest_power_factor_over_relaxation_time_1e10_W_per_m_K2_s": {"300 K": null, "600 K": null, "900 K": 220}, "doping_at_that_power_factor_per_cm3": {"300 K": null, "600 K": null, "900 K": 1e+21}, "seebeck_coefficient_at_that_power_factor_microvolt_per_K": {"300 K": null, "600 K": null, "900 K": 117}, "overlap_of_these_bands_eV": 1.39}, "ground_state": {"method": "r²SCAN", "program": "our DFT code", "energy_above_hull_meV_per_atom": 20, "magnetic_order_without_4f_moments": "none"}, "notes_on_the_results": {"notes": ["The bands are r²SCAN's, corrected by a fit to HSE06's own levels at 98 k-points. Near the edges the fit misses a point that is left out of it by about 9 meV, on average.", "The bands have an overlap of 1.39 eV, against an overlap of 1.32 eV in r²SCAN. A narrow gap or an overlap can change much with the method, and these results with it. The 4f electrons of Ho are held in the core. That leaves out their moments, which would scatter the carriers, and their levels, which may lie in the gap and trap them.", "Within 0.3 eV of their top, the valence bands have maxima at R (one valley). Valleys with a barrier of under 15 meV between them count as one. Where two bands cross, the interpolation can make the crossing look like a valley.", "These bands leave out spin–orbit coupling, which our DFT code can't give with the PAW files that we made to hold 4f in the core. It would change the coefficient wherever it splits or moves a band's edge. In VASP's r²SCAN, the bands have an overlap of 1.05 eV with it, and an overlap of 1.30 eV without.", "The sums count the calculated bands' states within 1.2 eV of the band edges, with BoltzTraP2's limit on the Fermi function's argument (fd._FD_XMAX) set to 60. For the second set, our script finds the mean squared velocity at each energy in bins of 0.005 meV, on up to eight randomly shifted k-meshes.", "BoltzTraP2 interpolated the bands from 672 k-points that symmetry leaves distinct, and misses further points in and around the overlap by about 4 meV. As a check, the sums were repeated with those further points in the interpolation, and on a coarser mesh of the interpolated bands, each time with other random shifts. That changes the given tables of Seebeck coefficients and conductivities by 6% or less, with a coefficient's size taken as at least 86 μV/K and at most 500. Any that it changes by over 10%, or doesn't give, is null, as is an axis's coefficient wherever its conductivity is. So is any mass or power factor that rests on one, or itself changes by over 10%, or whose best doping isn't settled.", "If the real crystal has a gap, even HSE06 may leave it too narrow or closed, since the structure was relaxed without one, which can move the bonds that set it.", "The undoped crystal's own electrons and holes change the coefficient by 10 μV/K or more up to 10²⁰ per cm³ at 300 K, up to 10²⁰ at 600 K and up to 10²¹ at 900 K, and the second set's often at heavier doping and lower temperature too. Those values, of which some even have their sign reversed, hang on the overlap, and on giving electrons and holes the same relaxation time.", "The undoped values hang on the overlap, and the coefficient above all on the assumption that electrons and holes have the same relaxation time. At 300 K the two sets disagree even in its sign, so the bands alone don't settle it.", "The highest power factor is sought among the dopings of 10¹⁷ to 10²¹ per cm³ that give the coefficient the carriers' own sign, and leave the Fermi level within 0.5 eV of the overlap. At 900 K it is still rising at one of those limits."]}, "run_times": {"this_property": ["Our DFT code, r²SCAN single point with band energies, 8 runs (5 atoms, 686 k-points): from 7 s (bands at 8 k-points) to 17 s (bands at 257 k-points) on 4 vCPUs (Intel Xeon), summing to 93 s.", "Gaussian-process model of a hybrid's correction to the bands, 5 runs: 2 s each on 4 vCPUs (AMD EPYC), summing to 10 s.", "Our DFT code, HSE06 single point with band energies, 4 runs (5 atoms, 5×5×5 k-mesh, light settings): from 70 s (bands at 28 k-points) to 1.9 min (bands at 20 k-points) on 16 vCPUs, summing to 6.2 min.", "BoltzTraP2, band interpolation and Boltzmann transport, 3 runs (5 atoms, 9 bands): from 98 s to 3.3 min (both of those: 672 irreducible k-points) on 4 vCPUs (AMD EPYC), summing to 7.1 min.", "BoltzTraP2, band interpolation and search for valleys (5 atoms, 9 bands, 672 irreducible k-points): 41 s on 4 vCPUs (AMD EPYC).", "Together these used 2.3 vCPU-hours."]}}